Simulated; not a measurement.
{"formula": "CaMoO3", "space_group": "P2_1/c", "property": "lattice thermal conductivity", "of": {"temperature_K": 600}, "method": {"name": "the phonons' Boltzmann equation with three-phonon, four-phonon and isotope scattering but none by spins, and wave-like tunnelling between branches, on forces from r²SCAN+U", "program": "The DFT code, phono3py 4.13 and FourPhonon 1.3, with our own scripts for the force constants", "known_error": "Our test against measurement left out runs that failed such a check."}, "notes": ["The forces are those of the antiferromagnetic state that was calculated, at 0 K. Heat that the spins carry is left out, and so is their scattering of phonons. That scattering would lower the lattice's part, above all where the spins are disordered. In our test at 300 K, MnF₂, MnO and MnTe, and NiO and Fe₂O₃ with a U, came out at 0.7 to 1.4 times their measured conductivities, but Cr₂O₃ at 3.4 times.", "An element's sites are numbered in the order in which the structure lists them.", "Wavevectors q are in the reciprocal axes of the conventional cell.", "The remaining notes are on the crystal's structure and ground state.", "The gap in r²SCAN+U may be too narrow, but a U on Mo or W can also open a gap in a crystal that is really a metal.", "r²SCAN+U can choose the wrong magnetic order, or give one to a crystal that really has none."], "caution": "Some of these results are doubtful; see the notes after them.", "structure": {"cell": {"a": 7.711, "b": 5.466, "c": 5.692, "beta": 89.97}, "sites": [["Ca", "4e", 0.2502, 0.0164, 0.4458], ["Mo", "2a", 0, 0, 0], ["Mo", "2b", 0.5, 0, 0], ["O", "4e", 0.0486, 0.2037, 0.6957], ["O", "4e", 0.2503, 0.5951, 0.5308], ["O", "4e", 0.4482, 0.1933, 0.709]], "relaxed_in": "r²SCAN+U (U = 2.7 eV on Mo)", "starting_structure": "a calculated one from the Alexandria database"}, "values": {"conductivity_W_per_m_K": null}, "ground_state": {"method": "r²SCAN+U", "program": "dft", "energy_above_hull_meV_per_atom": 0, "magnetic_order": "antiferromagnetic"}, "notes_on_the_results": {"notes": ["The conductivity isn't settled, since the fitted force constants miss the cubic forces by 37.9%, where the limit is 25%. That is a failure of the fit, which in a magnet or a metal can come of the electrons changing their state as the atoms move.", "The solution itself came to 4.00 W/(m K), as a mean over directions. That and the figures below may be far off, and count as no values. The force constants were fitted to the forces in 70 randomly displaced supercells, with Born charges found by perturbation theory with PBEsol+U, on the crystal as relaxed in that, with a U of 4.38 eV on Mo.", "By direction, the solution came to 4.09 W/(m K) along a, 3.83 along b and 4.07 along c, and its principal values are 3.83, 3.89 and 4.26. The lowest lies along b.", "The heat capacity is 3.24 MJ/(m³ K). In displacements as large as classical thermal motion's, the cubic forces are 23% of the harmonic ones. The strongest bonds set that figure, which says little of a loosely held atom. Over all the modes, most of which carry little heat, the phonons' widths are on average 3.7% of their frequencies. Four-phonon collisions make 11% of the scattering of those that carry the heat.", "Half of the heat is carried by phonons below 83 cm⁻¹, and nine tenths below 238, in a spectrum that reaches 738. Half is carried by free paths of over 15 nm, in modes that hold 0.71% of the heat capacity. Half is carried by phonons that are faster than 3.6 km/s, and half by those that live longer than 3.7 ps. These medians follow whichever modes still carry the heat, so more scattering can raise them.", "By frequency, in steps of 50 cm⁻¹ from zero, the shares of the heat are 22, 40, 19, 6, 5, 3 and 1%, with 4% above 350. By branch, counted from the lowest at each wavevector, the first 6 carry 25, 21, 26, 3, 2 and 1%, and the other 54 together 22%.", "These are the 8 modes with the largest shares of the heat on this mesh of 315 wavevectors, each with its number of equivalent wavevectors, its frequency, speed and lifetime, and their joint share: branch 3 at q = (0, 1/9, 0), ×2, 47 cm⁻¹, 6.9 km/s, 15 ps, 3.6%; branch 3 at q = (1/5, 0, 0), ×2, 72 cm⁻¹, 8.0 km/s, 7.4 ps, 3.3%; branch 3 at q = (1/5, 1/9, 0), ×4, 82 cm⁻¹, 7.2 km/s, 5.7 ps, 3.2%; branch 3 at q = (0, 0, 1/7), ×2, 63 cm⁻¹, 7.4 km/s, 8.2 ps, 3.0%; branch 3 at q = (0, 1/9, 1/7), ×4, 82 cm⁻¹, 7.2 km/s, 4.2 ps, 2.4%; branch 1 at q = (0, 1/9, 1/7), ×4, 38 cm⁻¹, 3.5 km/s, 16 ps, 2.1%; branch 3 at q = (1/5, 0, −1/7), ×2, 88 cm⁻¹, 7.1 km/s, 6.3 ps, 1.8%; branch 1 at q = (0, 1/9, 0), ×2, 24 cm⁻¹, 3.5 km/s, 29 ps, 1.8%. The modes nearest Γ also stand for the longer waves that the mesh misses, so their shares, and those of the lowest frequencies, depend on the mesh.", "It would be 10% higher without four-phonon scattering, the same with one isotope of each element, and the same by relaxation times. Tunnelling between modes gives 19% of it, or 0.77 W/(m K), which is left out of the shares of the heat above. Our own correction for the longest sound waves, which phono3py's mesh samples poorly, gives 13% of the conductivity. In grains of 100 nm, whose walls scatter every phonon, it is 3.35 W/(m K), or 84% as much. Of the heat in those grains, tunnelling aside, half is carried below 94 cm⁻¹ and nine tenths below 261, and the lowest three branches carry 66%. With the bulk crystal's tunnelling, the conductivity within such a grain is 3.42 W/(m K) along a, 3.22 along b and 3.41 along c. Tunnelling isn't calculated again for the mean values without four-phonon scattering, with one isotope of each element and in grains, but is held at 0.77 W/(m K).", "By the fitted force constants, the lowest optical mode at Γ is 112 cm⁻¹, with 51% of its kinetic energy on Mo (27% on Mo2 and 24% on Mo1), 25% on O (12% on O3 and 12% on O1) and 24% on Ca; and the lowest mode of the waves that double the cell, at q = (1/2, 0, 0), is 73 cm⁻¹, moving the atoms mostly along b, with 52% of its kinetic energy on Mo (52% on Mo1), 27% on O (19% on O1) and 21% on Ca.", "A separate calculation of its harmonic spectrum, by frozen waves, found no imaginary mode at its own wavevectors.", "The remaining notes are on the crystal's structure and ground state.", "The crystal's structure is within 0.1 Å of space group Pnma."]}, "run_times": {"this_property": ["Drawing of randomly displaced supercells: 2 s on 4 vCPUs (Intel Xeon).", "r²SCAN+U single point, 74 runs (spin-polarised): from 35 s (60 atoms, 2×2×2 k-mesh) to 6.1 min (80 atoms, 2×2×2 k-mesh) on 16 vCPUs, summing to 2.2 h.", "PBEsol+U single point, 4 runs (20 atoms, spin-polarised): from 11 s (24 k-points, light settings) to 19 s (36 k-points) on 4 vCPUs (AMD EPYC), summing to 59 s.", "PBEsol+U search for the lowest filling of the orbitals, 2 runs (20 atoms, 12 k-points, spin-polarised, light settings): 10 to 42 s each on 4 vCPUs (AMD EPYC).", "PBEsol+U relaxation, 2 runs (20 atoms, spin-polarised): 22 s (36 k-points, 9 steps) and 23 s (160 k-points, 2 steps) on 16 vCPUs (AMD EPYC).", "PBEsol+U single point with band energies, 2 runs (20 atoms, 160 k-points, spin-polarised): 23 s (bands at 67 k-points) and 39 s (bands at 152 k-points) on 16 vCPUs (AMD EPYC).", "PBEsol+U DFPT permittivity and Born charges with their ground state (20 atoms, 96 k-points, 384-point k-mesh for the field's response in a reduced basis, spin-polarised): 5.1 min on 32 vCPUs (AMD EPYC).", "phono3py and FourPhonon, phonon Boltzmann transport with three-phonon scattering and randomly sampled four-phonon processes, after a fit of force constants to given forces (20 atoms, 315 three-phonon q-points): 4.6 min on 16 vCPUs (Intel Xeon).", "Together these used 40 vCPU-hours."]}}